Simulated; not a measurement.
{"subject": "Segregation of C in place of Si to the (131) twin boundary of TiSi2 (C54)", "series": ["Guests in place of Si at the (131) twin boundary of TiSi2 (C54), in which the guest changes", "C in place of Si at the grain boundaries of TiSi2 (C54), in which the boundary changes"], "method": "Plane-wave PAW r²SCAN, at a cutoff of 390 eV, with no spin–orbit coupling, zero-point energy or entropy. The periodic cell has 144 sites and one guest for every 0.73 nm² of the boundary, 8.3 Å from its images. Its size is fixed, and its second boundary, whose atoms are held, is 13.7 Å away. The learned potential PET-MAD proposed forms at the boundary from 75 starts. r²SCAN relaxed 8 of those forms, mostly the likeliest to be lowest. The perfect crystal, in a cell of 96 sites, was searched likewise. Throughout, the perfect crystal included, the guest replaces one Si atom. It may prefer another sort of site, which isn't compared here. A guest beside a vacancy wasn't tried, and a large one may lie lower there. Relaxations ran to 0.015 eV/Å, looser than the program's default, on 5 k-points with a Gaussian smearing of 0.25 eV. Each energy is a single point on 27 k-points, at a smearing of 0.15 eV, with a search for lower electronic states, extrapolated to no smearing. In those the program solves a few k-points and interpolates to the rest, which isn't its default, and the search's trials take a coarser mesh. The other cells' meshes are about as dense. The other methods are such single points on r²SCAN's lowest structures, scaled to their own volume of TiSi2: PBEsol (390 eV, lengths × 0.996) and RPBE (390 eV, lengths × 1.0114). Neighbours are an element's atoms up to 1.25 times as far as its nearest. A segregation energy is a form's energy less that of the guest's lowest form in the perfect crystal, so a negative one means that the boundary binds it. Whether the guest would dissolve or precipitate isn't tested.", "known_errors": "In our tests on 6 cases in conducting compounds, twice the area moved the lowest segregation energy by 0.03 eV on average (3% of the mean size, and at most 0.05 eV), and the change in the work of separation by 0.02 eV on average (2% of the mean size, and at most 0.03 eV). Harder searches on other potentials found a form over 0.05 eV lower, in the bulk or at the boundary, in 1 of 20 random cases, and on the faces in 1 of 20. The wider cells were of NiAl, RuAl and TiN, the searches were in those, ZrN and TaN, and neither had a silicide or an antisite.", "lab_check": "Too few measurements could be compared to pass or fail our segregation energies in conducting compounds. Against the only one, a loosely measured free energy in NiAl, r²SCAN bound the guest too strongly, by 438% of the measured size.", "clean_boundary": {"method": "r²SCAN", "crystal": "C54", "disorientation_deg": 66.71, "energy_J_m2": 0.543, "excess_volume_A": -0.03, "work_of_separation_J_m2": 3.09, "roomiest_hole_radius_A": 1.89, "roomiest_hole_radius_in_the_bulk_A": 1.74, "repeat_in_coincidence_cells": 1, "found_by": "A search of 1,175 trials on interatomic potentials, ranked by the learned PET-MAD, varied the grains' slide, the boundary's number of atoms and its repeat, at the crystal's composition. r²SCAN relaxed the lowest candidates, and this is the lowest of those that ended soundly, or the simplest that ties with it."}, "in_the_perfect_crystal": [{"form": "off its site, with one Si site left empty 1.7 Å away", "r²SCAN": {"site_without_the_guest": {"neighbours": "5 Si at a mean 2.66 Å and 5 Ti at a mean 2.67 Å", "Voronoi_volume_A3": 13.9}, "guest_off_that_site_A": 1.73, "guest_to_neighbours_A": {"Si": [1.92, 1.92, 1.93], "Ti": [2.47, 2.55, 2.57, 2.61]}, "guest_Voronoi_volume_A3": 11.7, "largest_move_of_the_host_A": 0.23, "guest_Bader_charge_e": -2.54}}], "at_the_boundary": [{"form": "off its site, 0.7 Å from the plane, with one Si site left empty 1.9 Å away", "such_places_per_nm2": 2.74, "r²SCAN": {"site_without_the_guest": {"neighbours": "5 Si at a mean 2.77 Å and 5 Ti at a mean 2.58 Å", "Voronoi_volume_A3": 14.0}, "guest_off_that_site_A": 1.91, "guest_to_neighbours_A": {"Si": [1.8, 1.87], "Ti": [2.16, 2.35, 2.39, 2.56]}, "guest_Voronoi_volume_A3": 11.3, "largest_move_of_the_host_A": 0.45, "guest_Bader_charge_e": -2.52, "segregation_energy_eV": -1.52}}, {"form": "in place of Si, 0.8 Å from the plane (the tightest site)", "such_places_per_nm2": 2.74, "r²SCAN": {"site_without_the_guest": {"neighbours": "6 Si at a mean 2.69 Å and 5 Ti at a mean 2.66 Å", "Voronoi_volume_A3": 13.6}, "guest_off_that_site_A": 1.26, "guest_to_neighbours_A": {"Si": [1.88, 1.89], "Ti": [2.34, 2.35, 2.44, 2.55, 2.62]}, "guest_Voronoi_volume_A3": 12.0, "largest_move_of_the_host_A": 0.22, "guest_Bader_charge_e": -2.39, "segregation_energy_eV": -1.32}}, {"form": "off its site, 0.4 Å from the plane, with one Si site left empty 1.8 Å away", "such_places_per_nm2": 2.74, "r²SCAN": {"site_without_the_guest": {"neighbours": "5 Si at a mean 2.80 Å and 6 Ti at a mean 2.63 Å", "Voronoi_volume_A3": 14.1}, "guest_off_that_site_A": 1.78, "guest_to_neighbours_A": {"Si": [1.86, 1.9], "Ti": [2.0, 2.04, 2.25]}, "guest_Voronoi_volume_A3": 11.4, "largest_move_of_the_host_A": 0.17, "guest_Bader_charge_e": -2.38, "segregation_energy_eV": -1.28}}, {"form": "off its site, 0.5 Å from the plane, with one Si site left empty 2.0 Å away", "such_places_per_nm2": 2.74, "r²SCAN": {"site_without_the_guest": {"neighbours": "6 Si at a mean 2.68 Å and 4 Ti at a mean 2.67 Å", "Voronoi_volume_A3": 14.1}, "guest_off_that_site_A": 2.03, "guest_to_neighbours_A": {"Si": [1.79, 1.81], "Ti": [2.02, 2.03, 2.31]}, "guest_Voronoi_volume_A3": 11.1, "largest_move_of_the_host_A": 0.23, "guest_Bader_charge_e": -2.53, "segregation_energy_eV": -1.24}}, {"form": "in place of Si, 1.1 Å from the plane", "such_places_per_nm2": 2.74, "r²SCAN": {"site_without_the_guest": {"neighbours": "4 Si at a mean 2.61 Å and 5 Ti at a mean 2.61 Å", "Voronoi_volume_A3": 13.8}, "guest_off_that_site_A": 0.53, "guest_to_neighbours_A": {"Si": [1.99, 2.09], "Ti": [2.18, 2.27, 2.53, 2.58]}, "guest_Voronoi_volume_A3": 11.9, "largest_move_of_the_host_A": 0.41, "guest_Bader_charge_e": -2.04, "segregation_energy_eV": -0.78}}, {"form": "in place of Si, 1.1 Å from the plane", "such_places_per_nm2": 2.74, "r²SCAN": {"site_without_the_guest": {"neighbours": "5 Si at a mean 2.62 Å and 5 Ti at a mean 2.68 Å", "Voronoi_volume_A3": 13.8}, "guest_off_that_site_A": 0.77, "guest_to_neighbours_A": {"Si": [1.92, 1.96], "Ti": [2.3, 2.38, 2.5]}, "guest_Voronoi_volume_A3": 12.7, "largest_move_of_the_host_A": 0.21, "guest_Bader_charge_e": -2.05, "segregation_energy_eV": -0.39}}, {"form": "off its site, on the plane, with one Si site (the roomiest) left empty 1.6 Å away", "such_places_per_nm2": 2.74, "r²SCAN": {"site_without_the_guest": {"neighbours": "5 Si at a mean 2.64 Å and 4 Ti at a mean 2.63 Å", "Voronoi_volume_A3": 14.2}, "guest_off_that_site_A": 1.56, "guest_to_neighbours_A": {"Si": [1.91, 2.06, 2.14], "Ti": [2.16, 2.25, 2.58]}, "guest_Voronoi_volume_A3": 11.5, "largest_move_of_the_host_A": 0.21, "guest_Bader_charge_e": -2.2, "segregation_energy_eV": -0.36}}], "lowest_form": {"segregation_energy_eV": {"r²SCAN": -1.52, "PBEsol": -1.38, "RPBE": -1.41}, "agreement": "The methods agree on the sign. In r²SCAN, PBEsol and RPBE the boundary binds the guest. They span 0.14 eV, or 9% of the largest."}, "cohesion": {"method": "The cell is parted at the weakest cut that was found for the clean boundary (others may be as weak) by 13 Å of vacuum, with a dipole correction, and relaxed. The change in the work of separation is the guest's energy on the faces less that in its lowest form at the boundary (Rice and Wang's measure), so a positive one strengthens it and a negative one embrittles it. This is ideal brittle parting, with no plasticity, and it matters only as far as the guest gathers there. r²SCAN relaxed 4 of the potential's forms on the faces.", "lab_check": "Too few measurements could be compared to pass or fail our changes to cohesion in conducting compounds. r²SCAN had the right sign for 0 of 2 guests that mechanical tests find to strengthen NiAl's boundaries, or for 2 of 2 with the guest left where the cut finds it. No other compound was checked.", "with_the_guest_in_its_lowest_form_on_or_just_under_either_face": {"form": "0.3 Å beneath the outermost plane of a face that ends in Si and Ti, with one Si site left empty 1.9 Å away", "r²SCAN": {"site_without_the_guest": {"neighbours": "4 Si at a mean 2.57 Å and 3 Ti at a mean 2.70 Å"}, "guest_off_that_site_A": 1.92, "guest_to_neighbours_A": {"Si": [1.84, 1.84], "Ti": [2.09, 2.19]}, "largest_move_of_the_host_A": 0.74, "guest_Bader_charge_e": -2.33, "change_in_work_function_eV": 0.07, "segregation_energy_eV": -1.82}, "change_in_work_of_separation_eV_per_guest": {"r²SCAN": -0.3, "PBEsol": -0.38, "RPBE": -0.38}, "at_this_coverage": {"r²SCAN": {"J_m2": -0.07, "percent_of_the_clean_work": -2.1}}, "agreement": "The methods agree on the sign. In r²SCAN, PBEsol and RPBE it lowers the work of separation of the boundary. They span 0.08 eV, or 21% of the largest."}, "with_the_guest_left_where_that_cut_finds_it": {"form": "in place of Si, 0.5 Å beneath the outermost plane of a face that ends in Si and Ti, though open to the vacuum", "r²SCAN": {"site_without_the_guest": {"neighbours": "4 Ti at a mean 2.64 Å and 5 Si at a mean 2.84 Å"}, "guest_off_that_site_A": 0.91, "guest_to_neighbours_A": {"Si": [2.03, 2.08], "Ti": [2.09, 2.1, 2.49]}, "largest_move_of_the_host_A": 0.32, "guest_Bader_charge_e": -2.0, "change_in_work_function_eV": -0.04, "segregation_energy_eV": -1.19}, "change_in_work_of_separation_eV_per_guest": {"r²SCAN": 0.33, "PBEsol": -0.03, "RPBE": 0.13}, "at_this_coverage": {"r²SCAN": {"J_m2": 0.07, "percent_of_the_clean_work": 2.3}}, "agreement": "In r²SCAN and RPBE it raises the work of this parting, which isn't the easiest. In PBEsol the value is within 0.05 eV of zero. They span 0.36 eV, or 109% of the largest."}}, "structure": {"about": "The lowest form at the boundary, relaxed in r²SCAN, in Å, from the guest outwards. The boundary is normal to z.", "cell": [[6.264, 7.484, 0.0], [-3.506, 7.484, 0.0], [0.0, 0.0, 27.433]], "atoms": "C 0.00 0.00 0.00; Si 0.11 0.70 -1.65; Si 1.27 -0.28 1.34; Ti -1.20 -0.75 1.63; Ti 0.08 2.09 1.06; Ti 1.23 -1.73 -1.09; Ti -2.26 1.03 -0.63; Ti 2.50 1.04 -0.66; Si -2.35 1.72 1.83; Si 0.04 0.61 3.46; Si -0.10 -3.15 1.58; Si 2.55 1.76 1.80; Si -1.08 3.24 -1.08; Si 0.09 -0.91 -3.49; Si -2.31 -0.55 -2.86; Si 1.37 3.40 -0.78; Si -3.63 -0.32 1.10; Si 2.52 -0.47 -2.97; Si 1.42 2.12 -3.00; Si 2.40 -2.93 1.14; Si -2.48 -2.91 1.11; Ti 1.24 -1.88 3.34; Si 3.71 -1.38 -0.85; Ti -1.08 1.63 -3.56; Si 0.00 -4.03 -0.74; Ti 3.70 -0.75 1.64; Ti -3.61 -1.84 -1.10; Ti -1.17 -3.01 -2.90; Si -2.40 0.27 3.93; Si 2.50 0.28 3.92; Si -1.07 3.16 3.34; Si -1.21 -2.25 3.99; Si 1.31 4.35 1.55; Ti 1.35 2.74 3.92; Si -2.45 -4.25 -1.05; Si 1.28 -3.37 -3.52; Ti -3.66 -1.87 3.34; Ti 0.20 4.52 -2.89; Ti 1.38 0.51 -5.21; Ti 3.84 1.66 -3.49; Ti -1.29 -5.38 1.10; Si 0.07 -0.88 5.66; Si -1.06 0.11 -5.84; Si -2.46 -4.30 3.33; Si -2.32 -1.95 -5.17; Ti -1.11 1.59 5.68; Si 0.21 3.00 -5.27; Si 2.67 4.19 -3.51; Si 2.56 -1.96 -5.18; Ti -0.03 -4.74 3.90; Si 0.01 -5.46 -2.87; Ti 0.12 -2.36 -5.78; Ti -3.48 0.51 -5.17; Si 1.33 1.21 6.26; Si 0.18 5.23 3.98; Si -2.23 2.66 -5.76; Si 1.22 -3.41 5.70; Ti -2.38 -1.27 6.23; Ti 2.51 -1.27 6.22; Si 2.67 2.66 -5.74; Si 3.84 0.12 -5.81; Si -1.16 -4.49 -5.24; Ti 3.77 1.59 5.67; Si -1.26 -6.80 -1.15; Si 0.16 3.74 6.19; Si -3.55 1.21 6.26; Si -1.22 -3.75 6.19; Si 2.60 4.08 5.70; Si 0.23 1.51 -7.47; Si 1.49 6.66 -3.44; Si 1.40 -1.01 -7.53; Si -1.33 -6.87 3.43; Ti 1.50 5.13 -5.77; Si -1.12 0.07 7.98; Si -1.04 -1.35 -8.03; Ti 0.05 -2.40 7.95; Si -3.49 -1.01 -7.52; Ti -2.22 1.13 -8.06; Ti 2.67 1.13 -8.04; Ti -0.95 4.00 -7.51; Ti -2.33 -3.49 -7.50; Si 1.33 -0.27 8.48; Si -2.28 2.61 7.90; Si 2.60 2.61 7.90; Ti 0.16 2.21 8.51; Si 1.44 6.60 5.65; Si 3.77 0.07 7.98; Si 0.11 -3.88 -8.08; Si 1.49 3.61 -8.07; Si -3.56 -0.27 8.48; Si -2.39 -2.79 8.55; Si 2.49 -2.79 8.55; Ti 1.42 5.08 7.95; Si -1.15 -5.97 -7.46; Ti 0.22 -0.01 -9.81; Ti -1.22 -5.27 8.52; Si 0.34 6.14 -8.02; Si -0.92 2.45 -9.81; Si 1.39 -2.50 -9.74; Si -1.13 -1.40 10.22; Ti -2.29 1.08 10.21; Ti 2.60 1.08 10.21; Si -2.23 -0.43 -10.37; Si 1.53 2.12 -10.30; Si -3.50 -2.50 -9.74; Si 2.66 -0.43 -10.37; Si 0.15 0.69 10.80; Ti -4.66 -0.01 -9.80; Ti -1.05 -2.89 -10.41; Si 1.44 3.57 10.24; Si 0.07 -3.92 10.25; Ti 1.32 -1.78 10.83; Si -0.99 3.21 10.74; Si -2.30 -5.04 -9.80; Ti 0.33 4.59 -10.41; Ti -3.57 -1.78 10.83; Si 0.15 -5.37 -10.31; Si -2.37 -4.28 10.74; Si 0.25 6.08 10.22; Si -0.97 1.01 -11.91; Si 0.29 -1.61 -12.11; Si 3.91 1.01 -11.91; Ti 1.49 0.58 -12.62; Si 1.41 2.00 12.52; Ti 1.45 -3.99 -12.07; Si -1.23 -6.79 10.80; Si -2.29 -0.49 12.65; Ti 2.83 3.49 -12.07; Si -2.20 -1.80 -12.59; Si 2.60 -0.49 12.65; Si 0.42 2.97 -12.63; Ti -1.18 -2.95 12.59; Si 0.12 -0.69 12.97; Si 2.69 -1.80 -12.59; Ti -3.40 0.58 -12.62; Ti -1.01 1.68 13.06; Si 1.25 -3.43 12.86; Ti 0.19 4.53 12.59; Si -0.96 -4.51 -12.63; Si 1.67 5.88 -12.11; Si 0.03 -5.49 12.52; Ti 3.87 1.68 13.06; Si 2.63 4.06 12.86; Si 1.50 6.79 12.97"}, "run_times": ["relaxations with the learned potential PET-MAD, which propose the guest's sites, 3 runs (96 to 144 atoms): 109 to 271 s each on 16 vCPUs (AMD EPYC, Intel Xeon).", "r²SCAN relaxation, 23 runs (96 to 144 atoms): 55 to 756 s each on 8 vCPUs (AMD EPYC, Intel Xeon).", "r²SCAN single point, with a search for lower electronic states, in the DFT code, 2 runs (96 atoms): 425 to 1,878 s each on 8 vCPUs (AMD EPYC, Intel Xeon).", "PBEsol stresses of the perfect crystal, for its lattice, in the DFT code (6 atoms): 76 s on 16 vCPUs (AMD EPYC).", "PBEsol single point, with a search for lower electronic states, in the DFT code, 2 runs (96 atoms): 196 to 518 s each on 8 vCPUs (AMD EPYC, Intel Xeon).", "RPBE stresses of the perfect crystal, for its lattice, in the DFT code (6 atoms): 59 s on 16 vCPUs (AMD EPYC).", "RPBE single point, with a search for lower electronic states, in the DFT code, 2 runs (96 atoms): 189 to 247 s each on 8 vCPUs (AMD EPYC).", "r²SCAN single point, with a search for lower electronic states, in the DFT code, 2 runs (144 atoms): 27 to 41 s each on one H200.", "r²SCAN single point, with a search for lower electronic states, in the DFT code, 10 runs (144 atoms): 335 to 1,046 s each on 16 vCPUs (AMD EPYC, Intel Xeon).", "PBEsol single point, with a search for lower electronic states, in the DFT code, 3 runs (144 atoms): 337 to 1,047 s each on 16 vCPUs (AMD EPYC 9755, Intel Xeon).", "PBEsol single point, with a search for lower electronic states, in the DFT code, 2 runs (144 atoms): 22 to 23 s each on one H200.", "RPBE single point, with a search for lower electronic states, in the DFT code, 3 runs (144 atoms): 421 to 701 s each on 16 vCPUs (AMD EPYC, AMD EPYC 9755, Intel Xeon).", "RPBE single point, with a search for lower electronic states, in the DFT code, 2 runs (144 atoms): 25 to 28 s each on one H200."]}